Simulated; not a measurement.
{"formula": "PdC8O2N2H10I2", "space_group": "P-1", "property": "band gap", "method": {"name": "HSE06, without phonons or spin–orbit coupling, but for the values that name the coupling", "program": "dft", "known_error": ""}, "notes": ["If this gap lies between the filled and the empty d levels of Pd, excitations within that shell can absorb light far below it.", "The change that spin–orbit coupling makes to the gap is from HSE06 made self-consistent with it.", "Coordinates of k are in the reciprocal axes of the conventional cell."], "values": {"band_gap_eV": 3.45, "gap_type": "indirect", "valence_top_at": "zone-boundary point k = (0.5, 0.5, 0)", "conduction_bottom_at": "zone-boundary point k = (0.5, 0, 0)", "least_direct_gap_eV": 3.68, "least_direct_gap_at": "zone-boundary point k = (0.5, 0, 0)", "band_gap_with_spin_orbit_eV": 3.32, "least_direct_gap_with_spin_orbit_eV": 3.56}, "structure": {"cell": {"a": 5.995, "b": 7.329, "c": 7.968, "alpha": 70.52, "beta": 75.99, "gamma": 78.93}, "sites": [["N", "2i", 0.4091, 0.805, 0.7839], ["H", "2i", 0.2386, 0.7906, 0.4319], ["H", "2i", 0.3372, 0.094, 0.1398], ["H", "2i", 0.3142, 0.3505, 0.0918], ["H", "2i", 0.3572, 0.3131, 0.4196], ["H", "2i", 0.4626, 0.7699, 0.0413], ["Pd", "1a", 0, 0, 0], ["C", "2i", 0.189, 0.8853, 0.8054], ["C", "2i", 0.2822, 0.8046, 0.5501], ["C", "2i", 0.4353, 0.2187, 0.094], ["C", "2i", 0.4718, 0.7541, 0.6242], ["O", "2i", 0.1084, 0.8855, 0.6619], ["I", "2i", 0.0357, 0.349, 0.7678]], "relaxed_in": "r²SCAN+rVV10", "starting_structure": "a measured one from the Crystallography Open Database"}, "ground_state": {"method": "r²SCAN+rVV10", "program": "dft", "energy_above_hull_meV_per_atom": 296, "band_gap_eV": 2.56, "band_gap_with_spin_orbit_eV": 2.45, "magnetic_order": "none"}, "notes_on_the_results": {"notes": ["The remaining notes are on the crystal's structure and ground state.", "Its volume ends 7% smaller than in the measured structure from which it began. The calculation leaves out thermal and zero-point expansion."]}, "run_times": {"this_property": ["HSE06 single point with band energies, 2 runs (25 atoms): 13 s (12 k-points, bands at 3 k-points) and 24 s (36 k-points, bands at 7 k-points) on 16 vCPUs.", "HSE06+SOC single point with band energies (25 atoms, 12 k-points, bands at 3 k-points): 87 s on 16 vCPUs (AMD EPYC).", "Together these used 33 vCPU-minutes."]}}